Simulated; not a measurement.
{"material": "amorphous Sr₀.₆Hf₀.₄O₁.₄ on Si", "family": "amorphous insulators on silicon, germanium and other cubic channels", "design": {"channel": "Si", "host": "Sr", "guest": "Hf", "share": 0.4, "nitrogen": 0}, "what": "band alignment of amorphous Sr₀.₆Hf₀.₄O₁.₄ and Si(001), as the mean of 10 stacks", "method": "A stack is periodic, with two abrupt interfaces on Si(001), and has no native oxide, interlayer, hydrogen or fixed charge. The insulator has just enough extra anions to take the electrons of the faces' cut bonds. The insulator was melted and quenched between the faces by the learned potential PET-MAD, with every mass set to 25 u, under restraints that keep the channel whole, its back bonds free of anions, the anions apart and the film unpolarised. Then r²SCAN relaxed it for up to about eight steps at one k-point, with the channel's inner planes held, and lined up the two sides by the potentials at their atoms. The insulator's edges are medians over 6 cells of the glass alone, which PET-MAD quenched and r²SCAN relaxed. They are from PBE0 with 1/ε∞ of exact exchange, in one snapshot of PET-MAD's zero-point and 300 K vibrations. The channel's edges are HSE06's at r²SCAN's lattice, with the valence edge raised as spin–orbit coupling raises r²SCAN's. The code is our DFT code, but for the channel's lattice and spin–orbit shift and the glass's ε∞, which are VASP's. The optical permittivity is from r²SCAN in VASP.", "check_against_measurements": {"summary": "This method failed its check, against internal photoemission from one group on 12 channels and photoemission from seven groups on silicon. Between channels, a change in the insulator's conduction edge over the channel's valence edge was 0.68 eV off (root mean square), where 0.5 was allowed and predicting no change gives 0.70. A change of insulator was 0.69 eV off for electrons, against 0.64, and 0.87 for holes, against 0.92. Without silica, both were about twice as far off as predicting no change. Against internal photoemission, the conduction edges of insulators other than silica lay 0.5 eV too low on silicon, on average, and 0.5 eV too high on germanium. Barriers for holes were 0.7 eV too high on average, and Al₂O₃'s and HfO₂'s on silicon 0.9 to 2.3 eV too high. Nine of the alloy channels weren't compared, SiGe among them. The channel's gap, which the barrier for electrons subtracts, is unchecked, as are the density, the permittivity and the bonds.", "properties": {}}, "caveats": ["The potential feels no long-range field, and it sets where the ions near the interface end up, and so the interface's dipole. Melting eight pairs again in r²SCAN moved their mean barriers by up to 0.7 eV, and the standard errors leave that out.", "A stack has a gap if r²SCAN gives it over 0.3 eV at its one k-point. The others are averaged in, and the mean is unsound if they are the majority.", "By our own rule, a cell is partly crystallised if its cations' strongest Bragg peak is over half a perfect crystal's. Glassy ones have 0.15 to 0.4 of it, and some lie between.", "The hybrid's gaps of these glasses can miss those of real films by about 2 eV either way. Silica's is 9.9 eV against a measured 8.9 (Afanas'ev and Stesmans, 2000)."], "percent_of_stacks_with_a_gap": 100.0, "channel_gap_ev": 1.117, "values": {"electron_barrier_ev": 1.389, "hole_barrier_ev": 3.064, "insulator_gap_ev": 5.57, "density_g_cm3": 6.041, "optical_permittivity": 3.359}, "standard_errors_of_sampling": {"electron_barrier_ev": 0.089, "hole_barrier_ev": 0.089, "insulator_gap_ev": 0.064, "density_g_cm3": 0.035, "optical_permittivity": 0.01}, "standard_deviation_between_stacks_ev": 0.215, "with_the_glass_edges_from": {"r2scan": {"electron_barrier_ev": 0.657, "hole_barrier_ev": 1.775}, "hse06": {"electron_barrier_ev": 0.92, "hole_barrier_ev": 2.474}, "dielectric_dependent_pbe0_at_rest": {"electron_barrier_ev": 1.395, "hole_barrier_ev": 3.153}}, "partly_crystallised_but_counted_with_the_rest": {"stacks": "0 of 10", "cells_of_the_glass": "0 of 6"}, "definitions": "The barrier for holes is the channel's valence edge less the insulator's, and that for electrons is the insulator's conduction edge less the channel's. By our own rule, the glass's valence edge passes over one filled level for every 20 anions, which in oxides usually puts it 0.2 to 0.7 eV under the highest, and with nitrogen can put it further. Its conduction edge passes over up to as many empty levels that are spread over fewer than ten atoms.", "run_times": ["r²SCAN and HSE06 on the channel's crystal in our DFT code (8 atoms): 26 s on 16 vCPUs (Intel Xeon).", "melt, quench and vibrations of the glass with PET-MAD, 6 runs (101 atoms): 1,459 to 1,551 s each on 4 vCPUs (AMD EPYC).", "r²SCAN relaxation of the glass in our DFT code, 6 runs (101 atoms): 190 to 636 s each on 16 vCPUs (AMD EPYC, Intel Xeon).", "levels of the glass in our DFT code, once with HSE06 and twice with dielectric-dependent PBE0, 6 runs (101 atoms): 449 to 887 s each on 16 vCPUs (AMD EPYC, Intel Xeon).", "melt and quench of the insulator on the channel with PET-MAD, 10 runs (212 atoms): 566 to 1,265 s each on 16 vCPUs (AMD EPYC, Intel Xeon).", "r²SCAN relaxation of the stack in our DFT code, 10 runs (212 atoms): 195 to 474 s each on 16 vCPUs (AMD EPYC, Intel Xeon)."]}